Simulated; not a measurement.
{"formula": "Ni6SbSe2", "space_group": "I4mm", "property": "plasma frequency and Fermi velocity", "method": {"name": "r²SCAN", "program": "The DFT code and BoltzTraP2 26.3.1", "known_error": "In our tests on 28 metals, its plasma frequencies missed the measured ones by 13% in the median and were mostly too high, most of all in the magnets Fe and FeSn, at 1.7 and 2.6 times the measured."}, "notes": ["BoltzTraP2 interpolated the bands from 456 irreducible k-points. The sums over the Fermi surface are at 300 K, without spin–orbit coupling. The plasma frequency is Drude's, unscreened. All electrons are taken to have one mean free path λ, which isn't calculated. Correlations that make electrons heavier are left out.", "These are the figures of the magnetic order that is given, and can change much with that order."], "caution": "The crystal's structure or ground state is in some doubt; see the notes after the results.", "structure": {"cell": {"a": 3.686, "c": 18.436}, "sites": [["Ni", "2a", 0, 0, 0], ["Ni", "2a", 0, 0, 0.3], ["Ni", "4b", 0, 0.5, 0.0992], ["Ni", "4b", 0, 0.5, 0.3991], ["Sb", "2a", 0, 0, 0.498], ["Se", "2a", 0, 0, 0.176], ["Se", "2a", 0, 0, 0.8158]], "relaxed_in": "r²SCAN", "starting_structure": "a calculated one, made by putting other elements into a structure from the Materials Project or the Crystallography Open Database and relaxing it with the learned potential PET-OMat"}, "values": {"plasma_frequency_eV": 3.4, "rms_fermi_velocity_1e5_m_per_s": 3.3, "resistivity_times_mean_free_path_1e-16_ohm_m2": 14.8, "lowest_plasma_frequency_eV": 1.84, "highest_plasma_frequency_eV": 3.96, "resistivity_times_mean_free_path_along_best_axis_1e-16_ohm_m2": 11.2, "resistivity_times_mean_free_path_along_worst_axis_1e-16_ohm_m2": 42.1, "spin_polarisation_of_current_percent": 31}, "ground_state": {"method": "r²SCAN", "program": "dft", "energy_above_hull_meV_per_atom": 48, "magnetic_order": "ferromagnetic", "kind_of_order_is_decided_in_this_method": false}, "notes_on_the_results": {"notes": ["The plasma frequency is 3.96 eV in the ab plane and 1.84 along c, with a root mean square of 3.40.", "The resistivity times λ is 11.2 × 10⁻¹⁶ Ω m² in the ab plane and 42.1 along c, with a harmonic mean of 14.8.", "The mean plasma frequency is 2.76 eV for the majority spin and 1.99 eV for the minority spin, which add in squares. In these sums the two spins have 0.35 and 0.22 states per eV and atom, with root-mean-square velocities of 3.39 and 3.13 × 10⁵ m/s. With one relaxation time, the current's spin polarisation is 31%, in favour of the majority spin.", "The remaining notes are on the crystal's structure and ground state.", "The magnetic order is undecided, since the lowest states are too close to rank with confidence. DFT often gives a metal weak moments that the real one lacks, so this one's may not be real."]}, "run_times": {"this_property": ["r²SCAN single point with band energies, 5 runs (9 atoms, 784 k-points, spin-polarised): from 22 s (bands at 72 k-points) to 53 s (bands at 456 k-points) on 16 vCPUs (AMD EPYC), summing to 3.3 min.", "BoltzTraP2, band interpolation and Boltzmann transport, 3 runs (9 atoms, 13 bands): from 4 s (72 irreducible k-points) to 6 s (456 irreducible k-points) on 4 vCPUs (Intel Xeon), summing to 15 s.", "Together these used 54 vCPU-minutes."]}}